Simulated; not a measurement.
{"formula": "La3SbS2", "space_group": "Immm", "property": "optical response and colour of a metal", "method": {"name": "r²SCAN+rVV10", "program": "dft", "known_error": "In our tests on 21 metals, its reflectance near 633 nm missed the measured one by 4 percentage points in the median, but by 19 to 28 in copper, TiN and AuAl₂, and in an earlier test by 38 in VN."}, "notes": ["The spectrum is that of independent particles, without local fields or spin–orbit coupling. The free electrons' damping isn't calculated, but taken as 0.1 eV. The transitions between bands are smeared by 0.1 eV, and their lifetimes, which would smooth peaks and dips, are left out.", "A reflectance is a flat surface's at normal incidence, and the colour is that of its mirror reflection in daylight. They and ε are means over polarisations. The film is free-standing and has that mean ε, and the sunlight is AM1.5G. The sphere is far smaller than the wavelength, and a value for a range is a mean over photon energy.", "r²SCAN+rVV10 misplaces the f levels of La, so the transitions from or to them are unreliable.", "The lowest plasmon is taken as the first energy at which ε₁ rises through zero with an ε₂ under 2, or under 5 if that zero is sharp. The strongest peak of energy loss can lie far higher."], "structure": {"cell": {"a": 4.31, "b": 6.15, "c": 12.871}, "sites": [["La", "2a", 0, 0, 0], ["La", "4i", 0, 0, 0.3202], ["Sb", "2d", 0.5, 0, 0.5], ["S", "4j", 0.5, 0, 0.1633]], "relaxed_in": "r²SCAN+rVV10", "starting_structure": "a calculated one from the Alexandria database"}, "values": {"unscreened_plasma_energy_of_free_electrons_eV": 4.31, "least_unscreened_plasma_energy_over_polarisations_eV": 3.96, "polarisation_of_plasmon_and_onset": "along b", "lowest_plasmon_eV": 1.5, "interband_onset_eV": null, "width_of_clear_window_above_plasmon_eV": 0.0, "reflectance_percent": {"450 nm": 26, "550 nm": 24, "633 nm": 20, "650 nm": 19}, "permittivity_at_633_nm": {"ε1": 3.9, "ε2": 3.8}, "interband_ε2": {"0.5 eV": 13, "0.75 eV": 4.8, "1 eV": 2.3, "1.25 eV": 1.6, "1.5 eV": 1.4, "2 eV": 3.7, "3 eV": 5.9, "5 eV": 5.6}, "colour_CIELAB": {"L*": 56, "a*": -4, "b*": -4, "C*": 6}, "sunlight_absorbed_by_an_opaque_piece_percent": 56, "daylight_through_a_10_nm_film_percent": 62, "width_of_hyperbolic_range_eV": 0.0, "absorption_of_a_small_sphere_in_water_um2_per_um3": {"400 to 700 nm": 14, "700 to 1350 nm": 22}, "mean_interband_ε2_from_800_to_2500_nm": 3.6}, "ground_state": {"method": "r²SCAN+rVV10", "program": "dft", "energy_above_hull_meV_per_atom": 57, "magnetic_order": "none"}, "notes_on_the_results": {"notes": ["The free electrons' plasma energy is 4.31 eV (4.5 along a, 4.5 along b and 4.0 along c). The plasmon is given for light polarised along b, where the crystal conducts best. With the transitions between bands, the lowest plasmon lies at 1.50 eV, where that polarisation's ε₁ rises through zero and ε₂, with the free electrons' part, is 2.0. By axis, the lowest plasmons are: 1.55 eV along a, 1.50 eV along b and 1.60 eV along c.", "Up to 8 eV, the mean ε₂ of the transitions between bands has a local peak of 9.6 at 6.0 eV. For light polarised along b, the ε₂ of the transitions between bands is already over 1 at 0.3 eV, the lowest energy that is looked at, so no onset is given. It is over 1 at the plasmon, so no clear window, in which it would stay under 1, opens there.", "At 633 nm, depending on the polarisation, it reflects 25% along a, 19% along b and 16% along c, a contrast of 8 points by the unrounded values.", "Between 0.5 and 5 eV, a small sphere of it in water absorbs with its most prominent peak at 1.38 eV, where its cross-section for each volume is 66 μm² per μm³ and ε is −3.4 + 1.6i for the polarisation that absorbs most. The sphere's plasmon needs ε₁ near −3.5 and a small ε₂.", "From 6.55 eV to 7.18 eV, ε₁ is negative for one polarisation and positive for another, and that is the widest of several such stretches. But to count as hyperbolic it has to be larger in size than ε₂ in both, and no such range is 0.05 eV wide. Within that stretch it comes nearest at 6.72 eV, where ε is 0.55 + 6.3i along a, −0.61 + 6.0i along b and −0.26 + 6.5i along c."]}, "run_times": {"this_property": ["r²SCAN+rVV10 single point with independent-particle optics (6 atoms, 360 k-points, 180-point k-mesh for the optics, 115 bands, k·p interpolation between the k-points): 83 s on 4 vCPUs (AMD EPYC)."]}}